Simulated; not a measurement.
{"formula": "Rb3PuF7", "space_group": "Cm", "property": "Bader charges", "method": {"name": "r²SCAN+U (U = 1 eV on Pu), with Bader's analysis of the density", "program": "our DFT code", "known_error": "In our tests on over 100 crystals, our DFT code's and VASP's mean charges of an element differed by 0.01 e in the median, and by about 0.3 e at most, in perchlorates, where our DFT code's match a calculation with all the electrons."}, "notes": ["A Bader charge is not an oxidation state: in a salt it's usually smaller, and in an alloy it also counts how the atoms share the space.", "Our own script averages the atoms' charges, and gives any maximum of the density on a bond between two like atoms of a non-metal or metalloid to those atoms.", "The values leave out spin–orbit coupling.", "The remaining notes are on the crystal's structure and ground state.", "With spin–orbit coupling a gap in r²SCAN+U is usually too narrow, so it needn't be nearer the real one than the gap without.", "r²SCAN+U can choose the wrong magnetic order, or give one to a crystal that really has none."], "caution": "The crystal's structure or ground state is in some doubt; see the notes after the results.", "values": {"mean_charges_e": {"Rb": 0.91, "Pu": 2.76, "F": -0.79}, "mean_basin_volumes_Å3": {"Rb": 26.1, "Pu": 16.1, "F": 17.1}}, "structure": {"cell": {"a": 9.001, "b": 8.609, "c": 7.395, "beta": 125.09}, "sites": [["Rb", "2a", 0, 0, 0], ["Rb", "4b", 0.0018, 0.265, 0.5155], ["Pu", "2a", 0.4575, 0, 0.9824], ["F", "2a", 0.1517, 0, 0.7632], ["F", "2a", 0.3699, 0, 0.2093], ["F", "2a", 0.6309, 0, 0.8573], ["F", "4b", 0.1233, 0.3143, 0.2246], ["F", "4b", 0.3748, 0.214, 0.7781]], "relaxed_in": "r²SCAN+U (U = 1 eV on Pu)", "starting_structure": "a calculated one from the Alexandria database"}, "ground_state": {"method": "r²SCAN+U", "program": "our DFT code", "energy_above_hull_meV_per_atom": 3, "magnetic_order": "ferromagnetic", "kind_of_order_is_decided_in_this_method": false}, "notes_on_the_results": {"notes": ["The basins leave out 9% of the cell, where the density is under 0.001 electrons per bohr³.", "The remaining notes are on the crystal's structure and ground state.", "The ground state's moments on plutonium are the spins alone, without the orbital moments that spin–orbit coupling brings. The real moments on plutonium, and their order, may be quite different, or they may vanish.", "The magnetic order is undecided, since the lowest states are too close to rank with confidence."]}, "run_times": {"this_property": ["Our DFT code, r²SCAN+U single point with Bader charges (11 atoms, 180 k-points, spin-polarised): 20 s on 16 vCPUs (AMD EPYC)."]}}